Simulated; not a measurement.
{"reaction": "NbBr3 → NbBr2 + Br", "what": "Loss of Br from niobium tribromide as a radical, in the gas", "about": "Each species is calculated as one uncharged molecule in vacuum, in its lowest form found, whatever its form in a real solid, liquid or vapour. Molecules are chosen to fill series, and some have never been made.", "series": ["Loss of Br from MBr3 as a radical, in the gas", "Loss of X from NbX3 as a radical, in the gas", "Loss of Br from NbBrₙ as a radical, in the gas"], "method": {"program": "The DFT code, in Gaussian basis sets, with all electrons and scalar relativity (X2C).", "structures": "Shapes, conformers and spins were searched with the learned potential OrbMol-v2. The lowest few of each spin were then relaxed in PBE0-D3(BJ), which also gave the harmonic vibrations. That used x2c-TZVPPall on C and H, and the energies' basis on other atoms.", "energies": "Single points on those structures, each with a search for lower electronic states, in x2c-TZVPPall (quadruple zeta from K on) with added diffuse functions, and with no counterpoise correction. Open shells are unrestricted, and so is a singlet where that lowers it. Each species has the spin that is lowest in ωB97M-V, which is the main method. ωB97M(2) is a double hybrid. Its second-order term can fail badly for a partly filled d shell, above all in the first row.", "CCSD(T)": "On restricted Hartree–Fock orbitals, in x2c-TZVPPall, plus MP2's change on going to x2c-QZVPPall with added diffuse functions. Hf to Hg instead have cc-pwCVTZ-PP and cc-pwCVQZ-PP, with core potentials. The valence is correlated, with any shells just under it, and the rest is frozen. It isn't extrapolated to a complete basis.", "thermal_terms": "An ideal gas at 1 bar, of rigid rotors with PBE0-D3(BJ)'s unscaled harmonic vibrations. The entropy of modes under about 100 cm⁻¹ is damped by Grimme's formula. Only one conformer counts, so entropies and free energies of floppy molecules are rough. All the methods share these terms, and the spin–orbit shift.", "charges_and_bond_orders": "Intrinsic charges and spin populations come from the DFT code's own form of intrinsic atomic orbitals, and bond orders are Wiberg–Mayer indices in similar orbitals.", "spin_orbit_coupling": "Its shift is that of self-consistent two-component PBE0, in a triple-zeta basis with spin–orbit core potentials on heavy atoms. A light degenerate radical has its first-order lowering instead, and a free F, Cl or Br atom has its hydride's shift plus that lowering (an atom's from the DFT code's built-in PBE atom)."}, "check_against_measurements": "This reaction counts as unchecked, as the check had too few cases like it. On 30 measured transition metals' bond enthalpies (nearly all to F, Cl or methyl, and none of them to Zr or Hf), ωB97M-V is off by a mean of 18 kJ/mol (4.8%), and passes the marks that were set beforehand.", "check_of_the_search": "Of 139 random reactions that were searched again, with 2.5 times the effort and other random starts, 0 of 263 species and 2 of 32 saddles came out over 4 kJ/mol lower. The largest fall in a barrier was 41 kJ/mol (13%). The reaction enthalpies moved by a mean of 0.1 kJ/mol (0.04%). That leaves out 1 whose repeat hadn't ended.", "products_less_reactants": {"enthalpy_at_298_K_kJ_per_mol": {"ωB97M-V": 345.9, "PBE0-D3(BJ)": 354.6, "r²SCAN-D4": 363.8, "ωB97M(2)": 353.0, "CCSD(T)": 350.4}, "agreement": "The 5 values agree on its sign. They span 18 kJ/mol, or 5% of ωB97M-V's.", "its_parts_kJ_per_mol": {"ωB97M-V electronic energy": 362.7, "spin–orbit shift": -15.1, "PBE0-D3(BJ) zero-point energy": -2.5, "heating to 298 K": 0.8}, "PBE0-D3(BJ)_entropy_at_298_K_J_per_mol_K": 119, "ωB97M-V_Gibbs_energy_at_1_bar_kJ_per_mol": {"298 K": 310, "500 K": 285, "700 K": 259}, "D3(BJ)_dispersion's_part_of_PBE0's_value_kJ_per_mol": 7.1}, "the_broken_bond_in_PBE0-D3(BJ)": {"ligand": "Br", "distances_Å": {"Nb–Br": 2.427}, "bond_order": 1.04, "relaxed_force_constant_N_per_m": 181, "ligand's_intrinsic_charge_e": -0.32, "ligand's_Bader_charge_e": -0.54, "electronic_energy_to_part_the_unrelaxed_fragments_kJ_per_mol": 386, "their_relaxation_afterwards_kJ_per_mol": {"the rest": -15, "the ligand": 0}}, "ceilings_on_the_rate": {"method": "A rough ceiling, as no path was searched: the equilibrium constant, times the rate at which the two products would rejoin if every collision of hard spheres 5 Å across did so, and at most kT/h. A barrier to rejoining, a change of spin or the need to line up makes the real rate lower, perhaps by powers of ten. It's the forward rate alone, in the high-pressure limit, so a small molecule at a reactor's pressure can be far slower, and a surface far faster. The rates aren't checked against measurements, and an error of 10 kJ/mol changes one 8-fold at 300 °C. The methods share their entropies, whose error can be tenfold too, and isn't in the spread.", "200 °C": {"log10_of_the_rate_per_s": {"ωB97M-V": -22.1, "PBE0-D3(BJ)": -23.1, "r²SCAN-D4": -24.1, "ωB97M(2)": -22.9, "CCSD(T)": -22.6}, "spread_across_methods_in_powers_of_ten": 2.0, "in_ωB97M-V": {"set_by": "the products' parting", "ΔH_kJ_per_mol": 345, "log10_of_the_prefactor_of_exp(−ΔH/RT)_per_s": 16.0}}, "300 °C": {"log10_of_the_rate_per_s": {"ωB97M-V": -15.4, "PBE0-D3(BJ)": -16.2, "r²SCAN-D4": -17.1, "ωB97M(2)": -16.1, "CCSD(T)": -15.8}, "spread_across_methods_in_powers_of_ten": 1.6, "in_ωB97M-V": {"set_by": "the products' parting", "ΔH_kJ_per_mol": 345, "log10_of_the_prefactor_of_exp(−ΔH/RT)_per_s": 16.0}}, "400 °C": {"log10_of_the_rate_per_s": {"ωB97M-V": -10.7, "PBE0-D3(BJ)": -11.4, "r²SCAN-D4": -12.1, "ωB97M(2)": -11.3, "CCSD(T)": -11.1}, "spread_across_methods_in_powers_of_ten": 1.4, "in_ωB97M-V": {"set_by": "the products' parting", "ΔH_kJ_per_mol": 345, "log10_of_the_prefactor_of_exp(−ΔH/RT)_per_s": 16.0}}}, "species": [{"species": "NbBr3", "name": "niobium tribromide", "formula": "Br3Nb", "spin": "triplet", "⟨S²⟩_in_ωB97M-V": 2.007, "spins_tried": ["singlet", "triplet"], "electronic_energies_of_other_low_spins_over_this_one_kJ_per_mol": {"broken-symmetry singlet (a mixture of spins, with ⟨S²⟩ = 0.82 in ωB97M-V)": {"ωB97M-V": 19.2, "PBE0-D3(BJ)": 24.0, "r²SCAN-D4": 18.3, "ωB97M(2)": 22.4}}, "starts_relaxed": {"by the learned potential": 34, "by DFT, until clearly higher": 10}, "in_PBE0-D3(BJ)": {"bonds_to_the_centre": [{"ligand": "Br", "count": 1, "distances_Å": {"Nb–Br": 2.407}, "bond_order": 1.09, "relaxed_force_constant_N_per_m": 222, "ligand's_intrinsic_charge_e": -0.29}, {"ligand": "Br", "count": 2, "distances_Å": {"Nb–Br": 2.427}, "bond_order": 1.04, "relaxed_force_constant_N_per_m": 181, "ligand's_intrinsic_charge_e": -0.32}], "angles_degrees": {"Br–Nb–Br": [111, 125]}, "centre's_charge_e": {"intrinsic": 0.92, "Bader": 1.59}, "centre's_intrinsic_spin_population": 2.04, "dipole_moment_D": 0.94, "highest_filled_level_eV": -6.3, "orbital_gap_eV": 2.71, "zero_point_energy_kJ_per_mol": 5.9, "entropy_at_298_K_J_per_mol_K": 384, "strongest_harmonic_infrared_bands_[cm⁻¹,km/mol]": [[278, 145], [338, 76]], "atoms_Å": "Nb 0.000 0.000 0.000; Br 0.538 -2.343 0.126; Br -2.141 0.884 -0.721; Br 1.525 1.797 0.577"}}, {"species": "NbBr2", "name": "niobium dibromide", "formula": "Br2Nb", "spin": "quartet", "⟨S²⟩_in_ωB97M-V": 3.76, "spins_tried": ["doublet", "quartet"], "electronic_energies_of_other_low_spins_over_this_one_kJ_per_mol": {"broken-symmetry doublet (a mixture of spins, with ⟨S²⟩ = 1.67 in ωB97M-V)": {"ωB97M-V": 49.2, "PBE0-D3(BJ)": 56.9, "r²SCAN-D4": 48.9, "ωB97M(2)": 59.1}}, "starts_relaxed": {"by the learned potential": 14, "by DFT, until clearly higher": 6}, "in_PBE0-D3(BJ)": {"bonds_to_the_centre": [{"ligand": "Br", "count": 2, "distances_Å": {"Nb–Br": 2.436}, "bond_order": 1.01, "relaxed_force_constant_N_per_m": 199, "ligand's_intrinsic_charge_e": -0.36}], "angles_degrees": {"Br–Nb–Br": [166]}, "centre's_charge_e": {"intrinsic": 0.72, "Bader": 1.18}, "centre's_intrinsic_spin_population": 3.14, "dipole_moment_D": 0.51, "highest_filled_level_eV": -6.46, "orbital_gap_eV": 3.33, "zero_point_energy_kJ_per_mol": 3.4, "entropy_at_298_K_J_per_mol_K": 328, "strongest_harmonic_infrared_bands_[cm⁻¹,km/mol]": [[222, 1], [324, 114]], "atoms_Å": "Nb 0.000 0.000 0.000; Br -2.164 0.229 1.095; Br 1.922 -0.734 -1.305"}}, {"species": "Br", "name": "bromine atom", "formula": "Br", "smiles": "[Br]", "spin": "doublet", "⟨S²⟩_in_ωB97M-V": 0.752}], "run_times": ["search over shapes, conformers and spins, with the learned potential OrbMol-v2, 2 runs (3 to 4 atoms): 12 to 21 s each on 4 vCPUs (AMD EPYC).", "PBE0-D3(BJ) relaxations and vibrations, in the DFT code, 3 runs (1 to 4 atoms): 7 to 6,636 s each on 4 vCPUs (AMD EPYC, Intel Xeon).", "single points in four functionals, with PBE0's charges and bond orders, in the DFT code, 5 runs (1 to 4 atoms): 12 to 597 s each on 4 vCPUs (AMD EPYC, Intel Xeon).", "PBE0 single points without and with spin–orbit coupling, in the DFT code, 3 runs (2 to 4 atoms): 3 to 98 s each on 4 vCPUs (AMD EPYC).", "CCSD(T) in a triple-zeta basis, and MP2 in a quadruple-zeta one, in the DFT code (4 atoms): 470 s on 16 vCPUs (AMD EPYC).", "CCSD(T) in a triple-zeta basis, and MP2 in a quadruple-zeta one, in the DFT code (3 atoms): 142 s on 8 vCPUs (AMD EPYC).", "CCSD(T) in a triple-zeta basis, and MP2 in a quadruple-zeta one, in the DFT code (1 atoms): 4 s on 4 vCPUs (AMD EPYC).", "PBE0-D3(BJ) single points of the two unrelaxed fragments, in the DFT code (3 atoms): 22 s on 4 vCPUs (AMD EPYC)."]}